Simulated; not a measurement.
{"formula": "Tl2MgF8", "space_group": "C2/m", "property": "spin–orbit splittings at the band edges", "method": {"name": "r²SCAN with spin–orbit coupling", "program": "dft", "known_error": "In our tests on 11 semiconductors with no atom heavier than tellurium, r²SCAN's split-off energies were typically 5% under the measured ones (in Carrier and Wei, arXiv:cond-mat/0403409), while its gaps are usually too narrow, and its spin splittings have had only one test against measurement (Sakano et al., arXiv:1205.3005)."}, "notes": ["The bands, and so the gap, were made self-consistent with spin–orbit coupling, with no atom moved.", "The crystal has an inversion, which with time reversal keeps every level twofold, so no band's spins are split.", "Coordinates of k are in the reciprocal axes of the conventional cell.", "The remaining notes are on the crystal's structure and ground state.", "The gap of a halide in r²SCAN is typically 25 to 35% too narrow, by our tests."], "values": {"r²SCAN_gap_without_the_coupling_eV": 2.89, "r²SCAN_gap_with_the_coupling_eV": 2.9, "valence_top_at": "zone-boundary point k = (1, 0, 0)", "conduction_bottom_at": "Γ", "valence_spin_splitting_meV": 0, "valence_spin_splitting_coefficient_α_eV_Å": 0, "conduction_spin_splitting_meV": 0, "conduction_spin_splitting_coefficient_α_eV_Å": 0}, "structure": {"cell": {"a": 9.101, "b": 6.9, "c": 4.789, "beta": 107.27}, "sites": [["Tl", "4i", 0.3245, 0, 0.5991], ["Mg", "2a", 0, 0, 0], ["F", "4i", 0.1355, 0, 0.7601], ["F", "4i", 0.4243, 0, 0.2217], ["F", "8j", 0.1431, 0.1915, 0.2608]], "relaxed_in": "r²SCAN", "starting_structure": "a calculated one from the Alexandria database"}, "ground_state": {"method": "r²SCAN", "program": "dft", "energy_above_hull_meV_per_atom": 16, "magnetic_order": "none"}, "notes_on_the_results": {"notes": ["Without the coupling, neither edge is a threefold level that lies clear of the other bands, so no split-off energy is given."]}, "run_times": {"this_property": ["r²SCAN+SOC single point with band energies (11 atoms, 64 k-points, with a search for the band edges over many further k-points): 7 s on 16 vCPUs (AMD EPYC)."]}}